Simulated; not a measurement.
{"formula": "HfCr2Ga4", "space_group": "I4/mmm", "property": "electric field gradients and quadrupole couplings", "method": {"name": "r²SCAN", "program": "dft", "known_error": "In our tests on 74 crystals, none a known magnet or with a U, 83 quadrupole couplings lay typically 10% from the measured ones, but small ones can be far off, and in four salts with nearly degenerate d orbitals Fe's Mössbauer splittings were mostly 1.6 to 3 times too large."}, "notes": ["The gradients are for atoms at rest. Vzz is the tensor's principal value of largest size. A coupling is the size of eQVzz/h, for the isotope's tabulated quadrupole moment Q (Stone, IAEA, INDC(NDS)-0833, 2021).", "Spin–orbit coupling is left out, which can move the gradients at and beside Hf. In our tests it moved some heavy elements' by next to nothing, and Bi's in Bi₂Se₃ by over half.", "The gradients are those of the magnetic state, whose order, uneven filling of the orbitals or slight distortion can give a site a gradient or an asymmetry that the structure's symmetry forbids. Where it makes a site's atoms differ, the largest is given. An NQR line leaves out the hyperfine field of that order, which would split it.", "The remaining notes are on the crystal's structure and ground state.", "r²SCAN puts the magnetic metals Cr, Fe and Co too low in energy beside many of their compounds, so one that has been made can seem unstable, most of all where that element is among its competing phases.", "r²SCAN can give a metal moments that are too large, or that the real one lacks, and can choose the wrong order."], "caution": "Some of these results are doubtful; see the notes after them.", "structure": {"cell": {"a": 6.484, "c": 5.185}, "sites": [["Hf", "2a", 0, 0, 0], ["Cr", "4d", 0, 0.5, 0.25], ["Ga", "8h", 0.3045, 0.3045, 0]], "relaxed_in": "r²SCAN", "starting_structure": "a calculated one from the Alexandria database"}, "values": {"sites": {"Hf": {"Vzz_1e21_V_per_m2": 12.1, "asymmetry": 0.0, "isotope": "177Hf", "quadrupole_coupling_size_MHz": 983, "highest_NQR_line_MHz": 211}, "Cr": {"Vzz_1e21_V_per_m2": -1.63, "asymmetry": 0.0, "isotope": "53Cr", "quadrupole_coupling_size_MHz": 5.9, "highest_NQR_line_MHz": 2.95}, "Ga": {"Vzz_1e21_V_per_m2": 3.91, "asymmetry": 0.03, "Vzz_axis": "along c", "isotope": "69Ga", "quadrupole_coupling_size_MHz": 16.2, "highest_NQR_line_MHz": 8.09}}}, "ground_state": {"method": "r²SCAN", "program": "dft", "energy_above_hull_meV_per_atom": 61, "magnetic_order": "antiferromagnetic"}, "notes_on_the_results": {"notes": ["By Löwdin's projections, Ga's p orbital along the axis of Vzz holds 0.75 electrons, and the two across it 0.82 each on average. These counts move charge from anions to cations, so they compare only between sites with like neighbours, and to about 0.03 electron. In our tests an imbalance of under 0.2 electron followed the gradient poorly.", "At Hf and Cr, a coarser mesh of k-points may change the gradient by up to a quarter, or by 0.04 × 10²¹ V/m² where it is small."]}, "run_times": {"this_property": ["r²SCAN single point with electric field gradients, 2 runs (14 atoms, spin-polarised): 21 s (384 k-points) and 26 s (864 k-points) on 16 vCPUs (Intel Xeon).", "r²SCAN single point (14 atoms, 384 k-points, spin-polarised): 33 s on 16 vCPUs (Intel Xeon).", "Together these used 21 vCPU-minutes."]}}